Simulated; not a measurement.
{"formula": "C15H12BrN3O", "space_group": "P-1", "property": "relaxed structure and formation energy", "method": {"name": "r²SCAN+rVV10", "program": "dft", "known_error": "On molecular and organic crystals with hydrogen in our tests, none with a Hubbard U, it put 14 formation energies 0.1 eV per atom below their measured enthalpies, and made volumes 5% too small, on average. Its competing phases and elements may have used any of our builds. Put on one zero, their energies agreed within 0.13 meV per atom in nine of ten, but about one magnetic run in fifty ended in another state."}, "notes": ["The hull is built from a list of measured and predicted phases of these elements, in the same method. Most of those were relaxed by a learned potential and then loosely by DFT, which in a few left the potential's cell as it was.", "The formation energy leaves out zero-point energy, which matters with so much hydrogen.", "The cohesive energy is relative to free atoms, and not to free molecules.", "An organic compound can lie far above the hull and still keep, since its bonds change only over high barriers.", "The groups are judged by their atoms' distances, and leave out bonds to metals.", "A label such as C1 counts that element's sites, in the structure's order.", "The formation energy is relative to graphite, H₂ molecules, O₂ molecules, N₂ molecules and solid Br₂.", "Our list of phases has no other structure of this formula, so none was compared.", "In a crystal of molecules, the gap in r²SCAN+rVV10 was typically 35 to 45% narrower than by G₀W₀ in our tests."], "values": {"formation_energy_eV_per_atom": -0.02, "energy_above_hull_meV_per_atom": 286, "cohesive_energy_eV_per_atom": 5.09, "band_gap_eV": 2.81, "gap_is_direct": false, "least_direct_gap_eV": 2.82, "density_g_per_cm3": 1.76, "volume_Å3_per_atom": 9.75, "magnetic_order": "none", "covalent_groups_of_non_metals_per_formula_unit": {"C15H12BrN3O": 1}, "dimensions_of_bonding": 0, "is_polar": false, "nearest_neighbours_Å": {"C–H": 1.08, "C–O": 1.22, "N–N": 1.3, "C–N": 1.36, "C–C": 1.38, "C–Br": 1.9}, "neighbours": {"C1 and C4": "1 N at 1.36 to 1.37 Å and 2 C at 1.40 to 1.41 Å", "C2, C3, C6, C8, C9, C10, C14 and C15": "1 H at 1.08 Å and 2 C at 1.38 to 1.41 Å (C–C–C 116 to 122°)", "C5": "2 H at 1.09 Å (108° apart), 1 N at 1.45 Å and 1 C at 1.52 Å (N–C–C 112°)", "C7": "2 H at 1.09 and 1.10 Å (106° apart) and 2 C at 1.51 and 1.52 Å (C–C–C 113°)", "C11": "2 C at 1.39 Å (122° apart) and 1 Br at 1.90 Å", "C12": "3 C (2 at 1.40 and 1 at 1.48 Å)", "C13": "1 O at 1.22 Å and 2 C at 1.48 and 1.51 Å", "H1, H2, H3, H4, H5, H6, H7, H8, H9, H10, H11 and H12": "1 C at 1.08 to 1.10 Å", "O": "1 C at 1.22 Å", "N1": "1 N at 1.35 Å and 2 C at 1.36 and 1.45 Å", "N2": "2 N at 1.30 and 1.35 Å (110° apart)", "N3": "1 N at 1.30 Å and 1 C at 1.37 Å (N–N–C 108°)", "Br": "1 C at 1.90 Å"}, "lowest_mixture_of_other_formulas": [{"formula": "C", "share_of_atoms": 0.469}, {"formula": "NH3·H2O", "space_group": "Pbca", "share_of_atoms": 0.219, "formation_energy_eV_per_atom": -0.675}, {"formula": "NH4Br", "space_group": "P-43m", "share_of_atoms": 0.188, "formation_energy_eV_per_atom": -0.6, "structure_is_from": "the Materials Project"}, {"formula": "NH3", "space_group": "P2_13", "share_of_atoms": 0.125, "formation_energy_eV_per_atom": -0.365, "structure_is_from": "the Materials Project"}], "energy_above_that_mixture_meV_per_atom": 286}, "structure": {"cell": {"a": 7.042, "b": 8.054, "c": 12.043, "alpha": 101.63, "beta": 101.88, "gamma": 104.35}, "sites": [["C", "2i", 0.0283, 0.1686, 0.4283], ["C", "2i", 0.0756, 0.6337, 0.3932], ["C", "2i", 0.1298, 0.3921, 0.6068], ["C", "2i", 0.1776, 0.858, 0.5731], ["C", "2i", 0.1819, 0.0156, 0.2775], ["C", "2i", 0.1866, 0.2946, 0.5184], ["C", "2i", 0.2039, 0.1046, 0.179], ["C", "2i", 0.2101, 0.445, 0.9397], ["C", "2i", 0.2155, 0.338, 0.0166], ["C", "2i", 0.232, 0.7584, 0.4824], ["C", "2i", 0.2878, 0.6279, 0.986], ["C", "2i", 0.2979, 0.4126, 0.1379], ["C", "2i", 0.3055, 0.3035, 0.2234], ["C", "2i", 0.3756, 0.7059, 0.1056], ["C", "2i", 0.3799, 0.5974, 0.181], ["H", "2i", 0.055, 0.0769, 0.1176], ["H", "2i", 0.111, 0.5506, 0.3225], ["H", "2i", 0.1503, 0.3861, 0.8456], ["H", "2i", 0.1589, 0.1951, 0.9799], ["H", "2i", 0.1451, 0.8719, 0.2446], ["H", "2i", 0.2477, 0.4946, 0.6767], ["H", "2i", 0.2961, 0.0484, 0.128], ["H", "2i", 0.3229, 0.0624, 0.3479], ["H", "2i", 0.3442, 0.3215, 0.5172], ["H", "2i", 0.3901, 0.7768, 0.4834], ["H", "2i", 0.4448, 0.848, 0.1403], ["H", "2i", 0.4502, 0.6563, 0.2744], ["O", "2i", 0.3922, 0.3724, 0.3275], ["N", "2i", 0.0203, 0.05, 0.3279], ["N", "2i", 0.1752, 0.0411, 0.731], ["N", "2i", 0.2954, 0.9878, 0.6731], ["Br", "2i", 0.2789, 0.7782, 0.8832]], "relaxed_in": "r²SCAN+rVV10", "before_relaxation": {"source": "a measured one from the Crystallography Open Database", "space_group": "P-1", "cell": {"a": 7.231, "b": 8.152, "c": 12.524, "alpha": 101.67, "beta": 101.2, "gamma": 105.44}, "sites": [["C", "2i", 0.0277, 0.1691, 0.4254], ["C", "2i", 0.0732, 0.6475, 0.3994], ["C", "2i", 0.1265, 0.3756, 0.6022], ["C", "2i", 0.1714, 0.8559, 0.5775], ["C", "2i", 0.1821, 0.0279, 0.279], ["C", "2i", 0.1821, 0.2873, 0.5164], ["C", "2i", 0.2046, 0.1136, 0.1827], ["C", "2i", 0.2099, 0.4424, 0.9471], ["C", "2i", 0.2135, 0.3399, 0.0221], ["C", "2i", 0.2241, 0.7626, 0.4879], ["C", "2i", 0.288, 0.6228, 0.9879], ["C", "2i", 0.2948, 0.4165, 0.1377], ["C", "2i", 0.2992, 0.312, 0.2226], ["C", "2i", 0.3753, 0.7031, 0.1019], ["C", "2i", 0.3773, 0.5994, 0.1758], ["H", "2i", 0.0746, 0.0854, 0.1316], ["H", "2i", 0.104, 0.5826, 0.3392], ["H", "2i", 0.1554, 0.3894, 0.8701], ["H", "2i", 0.1607, 0.2176, 0.995], ["H", "2i", 0.1653, 0.9004, 0.2524], ["H", "2i", 0.2248, 0.4539, 0.6646], ["H", "2i", 0.2851, 0.0631, 0.141], ["H", "2i", 0.3119, 0.0751, 0.3407], ["H", "2i", 0.315, 0.3044, 0.5179], ["H", "2i", 0.3564, 0.7784, 0.4885], ["H", "2i", 0.4315, 0.8252, 0.1282], ["H", "2i", 0.435, 0.6527, 0.2525], ["O", "2i", 0.3769, 0.3851, 0.322], ["N", "2i", 0.0217, 0.0595, 0.3263], ["N", "2i", 0.1692, 0.0275, 0.7339], ["N", "2i", 0.2874, 0.9779, 0.6776], ["Br", "2i", 0.2803, 0.7667, 0.8863]]}}, "measured": ["Measured at 298 K: a = 7.231 Å, b = 8.152 Å, c = 12.524 Å, α = 101.67°, β = 101.20° and γ = 105.44° (Acta Crystallographica E, 2007; COD 2214742). The relaxed volume is 7.2% smaller. In the measured cell, the relaxed fractional coordinates put every atom but H within 0.19 Å of its measured place, and every H within 0.33 Å. A measured place of H is often rough, above all where it was found with X-rays, which hardly see H and put it too near the atom that it is bonded to."], "notes_on_the_results": {"notes": ["DFT reaches this structure both by itself and after a learned potential has taken the relaxation's first steps. No distortion of lower symmetry was looked for, except any that an order of spins or orbitals brings, so the crystal may be unstable against one.", "Its volume ends 7% smaller than in the measured structure from which it began. The calculation leaves out thermal and zero-point expansion.", "The strongest bonds, judged by their lengths, form separate C₁₅H₁₂ON₃Br groups, and the shortest contact between those is H–H at 2.14 Å. Between atoms other than H it is N–Br at 3.19 Å.", "No moments survive from a start with parallel spins.", "The band gap is indirect, from the zone-boundary point k = (0.5, −0.5, 0) to the zone-boundary point k = (0, 0.5, 0). The least direct gap lies at a point near k = (0.24, −0.5, 0.03). Here k is in the reciprocal axes of the conventional cell."]}, "run_times": {"relaxation_and_ground_state": ["The learned potential PET-MAD, first guess at the structure, which DFT may not use (64 atoms): 48 s on 4 vCPUs (AMD EPYC).", "r²SCAN+rVV10 single point, 2 runs (64 atoms, 18 k-points, spin-polarised): 25 to 34 s each on 16 vCPUs (Intel Xeon).", "r²SCAN+rVV10 relaxation, 3 runs (64 atoms): from 32 s (18 k-points, 14 steps) to 69 s (72 k-points, 2 steps) on 16 vCPUs (Intel Xeon), summing to 2.4 min.", "r²SCAN+rVV10 single point with band energies, 3 runs (64 atoms, 18 k-points): from 10 s (bands at 45 k-points) to 65 s (bands at 92 k-points) on 16 vCPUs, summing to 2.0 min.", "Together these used 89 vCPU-minutes."]}}